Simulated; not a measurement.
{"formula": "Zr(HPO4)2", "space_group": "I4_1cd", "property": "spontaneous polarisation and its reversal", "method": {"name": "r²SCAN, by the Berry phase along a path from a relaxed non-polar structure, at 0 K", "program": "The DFT code, with our own scripts for that structure, the path, the branch and the barrier", "known_error": "No measurement tests this route's polarisation, but those of 22 ferroelectric phases were typically 28% from the measured ones in our tests."}, "notes": ["The polarisation by this route is the change from the reference, a non-polar structure halfway to the reversed crystal, on the one branch that the Berry phase follows over 7 points of a path from there to the crystal, which are interpolated and not relaxed. It is the charge that this route carries, and one that moves other atoms, or turns whole molecules, can give another size or the opposite sign.", "Protons move on this route. One that turns whole molecules or groups right over isn't tried, and may be far easier, with a polarisation of another size or the opposite sign.", "The reference was relaxed with its symmetry held, and is given with its own axes, origin and order of sites.", "The reference is the top of the path. Another route could be easier.", "References were sought only in the crystal's primitive cell. An antipolar order that needs a larger cell wasn't tried, and could lie far lower, even below the crystal.", "The remaining notes are on the crystal's structure and ground state.", "The gap in r²SCAN is typically 20 to 30% too narrow, by our tests."], "caution": "Some of these results are doubtful; see the notes after them.", "values": {"spontaneous_polarisation_μC_per_cm2": null, "switching_barrier_upper_bound_meV_per_atom": 282, "polar_well_depth_upper_bound_meV_per_atom": 282, "ideal_switching_field_upper_bound_MV_per_cm": null, "polarisation_by_this_route_μC_per_cm2": 15.8, "its_components_along_the_axes_μC_per_cm2": {"c": -15.8}, "quanta_between_branches_μC_per_cm2": {"c": 24.9}, "shifts_along_the_polarisation_Å": {"Zr": 0.02, "H": 0.38, "P": -0.01, "O1": 0.04, "O2": 0.05, "O3": 0.01, "O4": -0.1}, "reference_band_gap_eV": 3.75, "reference_energy_above_the_crystal_meV_per_atom": 282, "reference_structure": {"space_group": "Ibam", "cell": {"a": 10.976, "b": 11.986, "c": 10.647}, "sites": [["Zr", "4a", 0, 0, 0.25], ["Zr", "4d", 0.5, 0, 0], ["H", "16k", 0.2399, 0.2334, 0.1604], ["P", "8g", 0, 0.3015, 0.25], ["P", "8j", 0.1954, 0.0654, 0], ["O", "8e", 0.25, 0.25, 0.25], ["O", "8g", 0, 0.1801, 0.25], ["O", "8j", 0.1793, 0.5036, 0], ["O", "8j", 0.214, 0.19, 0], ["O", "16k", 0.0008, 0.3669, 0.3676], ["O", "16k", 0.1287, 0.0226, 0.117]]}}, "structure": {"cell": {"a": 11.334, "c": 10.802}, "sites": [["Zr", "8a", 0, 0, 0], ["H", "16b", 0.2065, 0.2366, 0.3417], ["P", "16b", 0.0393, 0.1963, 0.2528], ["O", "16b", 0.0053, 0.1293, 0.865], ["O", "16b", 0.0173, 0.3177, 0.7475], ["O", "16b", 0.0199, 0.1293, 0.1333], ["O", "16b", 0.1789, 0.21, 0.261]], "relaxed_in": "r²SCAN", "starting_structure": "a measured one from the Crystallography Open Database"}, "ground_state": {"method": "r²SCAN", "program": "dft", "energy_above_hull_meV_per_atom": 2, "magnetic_order": "none"}, "notes_on_the_results": {"notes": ["The polarisation is given as this route's and not as the crystal's, since the route breaks covalent bonds of O and P, and so doesn't show that a field could reverse the crystal.", "The shifts of the crystal's sites run from the reference to the crystal, and are measured from the mean of the O atoms. The largest shift in any direction is 0.93 Å, of O.", "No switching field is given, since the polarisation, as interpolated over 4 even steps, grows only slowly along part of the path, or falls there.", "The path has a gap at every point that was calculated.", "The search went on to far references, which take a large shear, or a shift of over 1.2 Å for some atom or 0.56 Å as a root mean square, but any that DFT was given couldn't be relaxed, or changed too far as it relaxed."]}, "run_times": {"this_property": ["r²SCAN relaxation, 4 runs (52 atoms): from 8 s (3×3×3 k-mesh, 2 steps) to 26 s (16 k-points, 15 steps) on 16 vCPUs (AMD EPYC), summing to 77 s.", "r²SCAN single point with band energies, 2 runs (52 atoms, 16 k-points): 11 s (bands at 8 k-points) and 19 s (bands at 37 k-points) on 16 vCPUs (AMD EPYC).", "r²SCAN single point with Berry-phase polarisation, 6 runs (52 atoms, 3×3×3 k-mesh): 14 to 38 s each on 16 vCPUs, summing to 2.1 min.", "r²SCAN single point with Berry-phase polarisation (52 atoms, 3×3×3 k-mesh): 77 s on 4 vCPUs (Intel Xeon).", "r²SCAN single point (52 atoms, 72 k-points): 20 s on 16 vCPUs (AMD EPYC).", "Together these used 72 vCPU-minutes."]}}